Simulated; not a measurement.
{"formula": "LiAgTe", "space_group": "F-43m", "property": "refractive index and optical absorption", "method": {"name": "r²SCAN by independent particles, moved to HSE06's gap, without excitons, local fields, phonons or spin–orbit coupling", "program": "dft", "known_error": "In our tests on 54 crystals with direct gaps over 1.2 eV, it missed the refractive index measured below the gap by 3% on average, while Abbe numbers were about a quarter too high, and absorption near the edge was often only half the measured."}, "notes": ["The onsets share the error of HSE06's gap. In our tests on 80 compounds of Cu or Ag, HSE06 missed the measured gap by 0.35 eV on average, and was usually too narrow.", "The remaining notes are on the crystal's structure and ground state.", "r²SCAN puts Cu's and Ag's filled d levels too high, so such a compound's gap is typically 0.6 to 1.1 eV too narrow, and can close.", "With spin–orbit coupling a gap in r²SCAN is usually too narrow, so it needn't be nearer the real one than the gap without."], "caution": "Some of these results are doubtful; see the notes after them.", "structure": {"cell": {"a": 6.508}, "sites": [["Li", "4a", 0, 0, 0], ["Ag", "4c", 0.25, 0.25, 0.25], ["Te", "4b", 0.5, 0.5, 0.5]], "relaxed_in": "r²SCAN", "starting_structure": "a calculated one from the Alexandria database"}, "values": {"refractive_index_at_long_wavelengths": 2.96, "electronic_permittivity": 8.78, "refractive_index_at_589_nm": 3.35, "abbe_number": null, "onset_of_direct_absorption_at_1_per_μm_eV": 1.15, "onset_above_band_gap_eV": 0.04, "onset_of_direct_absorption_at_10_per_μm_eV": 2.29, "direct_absorption_at_589_nm_per_μm": 7.7, "efficiency_of_an_ideal_solar_cell_0.5_μm_thick_by_direct_absorption_percent": 31.0}, "ground_state": {"method": "r²SCAN", "program": "dft", "energy_above_hull_meV_per_atom": 45, "magnetic_order": "none"}, "notes_on_the_results": {"notes": ["Every transition is moved up by 0.31 eV, which makes the least direct gap 1.11 eV, as in HSE06. That is also its band gap.", "The transition across r²SCAN's least direct gap, at Γ, is allowed: its Kane energy 2|p|²/m is 8.82 eV, as a mean over polarisations. That is summed over the 3 transitions within about 0.03 eV of the lowest.", "Up to 8 eV, the mean ε₂, smoothed by 0.1 eV, has peaks of 8.6 at 2.9 eV and 17 at 5.1 eV.", "Light of 589 nm lies above the direct gap, so the index there is the real part of a complex one, which we haven't tested and which can change fast with the wavelength. The index rises by 0.3081 from 656 to 486 nm, for an Abbe number of 7.6, which doesn't count, since the crystal absorbs at or near those wavelengths.", "Sunlight (AM1.5G) offers 44.1 mA/cm² above the band gap of 1.11 eV, of which a film 500 nm thick on a mirror, with no reflection at its front, absorbs 41.5. With only the radiative loss of a perfect absorber with that gap, a film's efficiency would be 31.0%.", "Spin–orbit coupling, which is left out, narrows the least direct gap by 0.25 eV, and may move the onsets by as much. The absorption at 589 nm could then be much stronger.", "The remaining notes are on the crystal's structure and ground state.", "Another structure of this formula, one from OQMD in space group F-43m too but with its atoms arranged differently, lies 34 meV per atom below the crystal."]}, "run_times": {"this_property": ["HSE06 single point, 2 runs (3 atoms, 6×6×6 k-mesh): 4 to 7 s each on 16 vCPUs (Intel Xeon).", "r²SCAN single point with independent-particle optics (3 atoms, 8×8×8 k-mesh, 33 bands, k·p interpolation between the k-points): 12 s on 4 vCPUs (Intel Xeon).", "r²SCAN single point with independent-particle optics (3 atoms, 8×8×8 k-mesh, 1 k-point for the optics, 6 empty bands): 5 s on 4 vCPUs (Intel Xeon).", "Together these used 4.1 vCPU-minutes."]}}